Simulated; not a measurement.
{"formula": "Cs2NaInP2", "space_group": "Ibam", "property": "orbital make-up of the electronic states", "method": {"name": "r²SCAN+rVV10, with Löwdin's projections of the states", "program": "our DFT code", "known_error": "In our tests on 61 crystals, our DFT code and VASP agreed within 0.05 eV on a centre and 1 point on a share nine times in ten, but another choice of orbitals often changes a share by 10 to 60% of itself, and typically moves a centre by 0.1 eV, or by 0.3 for an early metal's d and 0.7 for a metal's p."}, "notes": ["Our DFT code projects the states on free atoms' orbitals, made orthogonal by Löwdin's method, and our own script averages over energy, so counts and shares are approximate.", "A shell's centre is the mean energy of the middle 80% of its filled states, over all its element's atoms, and its marks are the means around their 10% and 90% points. Its count includes its share of the bonds, so a formally empty shell has one too.", "Energies are from the valence-band top, and states are counted down to −17 eV. A shell may have gaps between its marks, so its centre is a mean and needn't be a level. Weight in a distant band can pull a mark far out, and the centre too.", "The shares of the highest filled and the lowest empty state are means over any states that are degenerate with them. Those within 0.3 eV can differ, since a flatter band nearby can outweigh that state.", "The empty d shell of Cs isn't projected on, so the other atoms' shares take in part of that weight.", "These states are calculated without spin–orbit coupling, which would split Cs 5p and In 5p.", "The remaining notes are on the crystal's structure and ground state.", "The gap in r²SCAN+rVV10 is typically 20 to 30% too narrow, by our tests."], "caution": "Some of these results are doubtful; see the notes after them.", "values": {"filled_shells": {"Cs 5p": {"electrons_per_atom": 5.9, "centre_eV": -9.48, "lower_mark_eV": -10.1, "upper_mark_eV": -8.8}, "In 5s": {"electrons_per_atom": 1.0, "centre_eV": -5.49, "lower_mark_eV": -10.5, "upper_mark_eV": -3.9}, "In 5p": {"electrons_per_atom": 1.8, "centre_eV": null, "lower_mark_eV": null, "upper_mark_eV": -1.1}, "P 3p": {"electrons_per_atom": 4.4, "centre_eV": -1.25, "lower_mark_eV": -3.6, "upper_mark_eV": -0.3}}, "shares_within_0.3_eV_of_the_valence_band_top_percent": {"P 3p": 92, "In 5p": 1, "the rest": 7}, "shares_within_0.3_eV_of_the_conduction_band_bottom_percent": {"In 5s": 22, "P 3p": 16, "In 5p": 2, "the rest": 60}, "shares_of_the_highest_filled_state_percent": {"P 3p": 95, "the rest": 5}, "shares_of_the_lowest_empty_state_percent": {"In 5s": 13, "P 3p": 9, "the rest": 78}}, "structure": {"cell": {"a": 6.792, "b": 16.158, "c": 6.7}, "sites": [["Cs", "8j", 0.2297, 0.1769, 0], ["Na", "4a", 0, 0, 0.25], ["In", "4b", 0.5, 0, 0.25], ["P", "8j", 0.2139, 0.4114, 0]], "relaxed_in": "r²SCAN+rVV10", "starting_structure": "a calculated one, made by putting other elements into a structure from the Materials Project or the Crystallography Open Database and relaxing it with the learned potential PET-OMat"}, "ground_state": {"method": "r²SCAN+rVV10", "program": "our DFT code", "energy_above_hull_meV_per_atom": 0, "magnetic_order": "none"}, "notes_on_the_results": {"notes": ["Part of In 5p lies far down, among the s bands, which pull its lower mark down to −9.8 eV, and can pull its centre too, which comes out at −4.27 eV, so neither is given as a value.", "The highest energy at which Cs 5p holds most of the states is −8.81 eV, with no empty range between that and the next filled states.", "The rest of the states lies in shells that aren't named, such as most elements' outer s, or in no orbital, as between the atoms. At the conduction-band bottom it is so large that the named shells are a poor description. Most metals' empty p shells aren't projected on, so their neighbours' counts and shares take in part of that weight."]}, "run_times": {"this_property": ["Our DFT code, r²SCAN+rVV10 single point with density of states (12 atoms, 4×4×4 k-mesh, 9×9×9 k-mesh for the density of states): 18 s on 16 vCPUs (AMD EPYC)."]}}